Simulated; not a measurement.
{"formula": "Sr2Zn2As3", "space_group": "C2/m", "property": "lattice thermal conductivity", "of": {"temperature_K": 600}, "method": {"name": "the phonons' Boltzmann equation with three-phonon, four-phonon and isotope scattering, and wave-like tunnelling between branches, on forces from r²SCAN", "program": "The DFT code, phono3py 4.13 and FourPhonon 1.3, with our own scripts for the force constants", "known_error": "In our tests near 300 K, some in PBEsol, crystals that were too anharmonic for this method or had imaginary modes came out at 0.3 to 4 times the measured value."}, "notes": ["An element's sites are numbered in the order in which the structure lists them.", "Wavevectors q are in the reciprocal axes of the conventional cell."], "caution": "Some of these results are doubtful; see the notes after them.", "values": {"conductivity_W_per_m_K": null}, "structure": {"cell": {"a": 16.28, "b": 4.28, "c": 11.967, "beta": 126.31}, "sites": [["Sr", "4i", 0.1069, 0, 0.4505], ["Sr", "4i", 0.2337, 0, 0.8369], ["Zn", "4i", 0.0879, 0, 0.1493], ["Zn", "4i", 0.4618, 0, 0.187], ["As", "4i", 0.109, 0, 0.9563], ["As", "4i", 0.3498, 0, 0.7059], ["As", "4i", 0.4252, 0, 0.3751]], "relaxed_in": "r²SCAN", "starting_structure": "a measured one from the Crystallography Open Database"}, "ground_state": {"method": "r²SCAN", "program": "dft", "energy_above_hull_meV_per_atom": 0, "magnetic_order": "none"}, "notes_on_the_results": {"notes": ["The conductivity isn't settled, since in displacements as large as thermal motion's at 600 K the cubic forces are 30.9% of the harmonic ones, and we trust force constants of the lattice at rest only up to 30%. Its phonons' widths are on average 4.9% of their frequencies. The fitted force constants give no imaginary phonon.", "The solution itself came to 1.20 W/(m K), as a mean over directions. That and the figures below may be far off, and count as no values. In our tests, crystals that were too anharmonic mostly came out at 0.4 to 0.9 times their measured conductivities, but CuI at 4 times. The force constants were fitted to the forces in 100 randomly displaced supercells, with Born charges found by perturbation theory with r²SCAN.", "By direction, the solution came to 1.04 W/(m K) along a, 1.49 along b and 1.12 along c, and its principal values are 0.98, 1.12 and 1.49. The lowest lies 5° from the normal to b and c.", "The heat capacity is 1.71 MJ/(m³ K). In displacements as large as classical thermal motion's, the cubic forces are 31% of the harmonic ones. The strongest bonds set that figure, which says little of a loosely held atom. Over all the modes, most of which carry little heat, the phonons' widths are on average 4.9% of their frequencies. Four-phonon collisions make 11% of the scattering of those that carry the heat.", "Half of the heat is carried by phonons below 41 cm⁻¹, and nine tenths below 107, in a spectrum that reaches 240 and whose widest gap runs from 220 to 233. Half is carried by free paths of over 12 nm, in modes that hold 0.79% of the heat capacity. Half is carried by phonons that are faster than 2.3 km/s, and half by those that live longer than 5.1 ps. These medians follow whichever modes still carry the heat, so more scattering can raise them.", "By frequency, in steps of 20 cm⁻¹ from zero, the shares of the heat are 8, 40, 22, 12, 6, 5 and 4%, with 3% above 140. By branch, counted from the lowest at each wavevector, the first 6 carry 25, 22, 25, 3, 4 and 2%, and the other 36 together 19%.", "These are the 8 modes with the largest shares of the heat on this mesh of 450 wavevectors, each with its number of equivalent wavevectors, its frequency, speed and lifetime, and their joint share: branch 3 at q = (0, 1/15, 0), ×2, 23 cm⁻¹, 4.5 km/s, 23 ps, 3.7%; branch 3 at q = (0, 0, 1/5), ×2, 30 cm⁻¹, 4.2 km/s, 15 ps, 3.1%; branch 3 at q = (1/3, 1/15, −1/5), ×4, 38 cm⁻¹, 4.2 km/s, 7.3 ps, 2.5%; branch 1 at q = (0, 1/15, 1/5), ×4, 20 cm⁻¹, 2.3 km/s, 23 ps, 2.2%; branch 3 at q = (0, 1/15, 1/5), ×4, 39 cm⁻¹, 4.3 km/s, 6.3 ps, 2.2%; branch 3 at q = (1/3, 0, 0), ×2, 36 cm⁻¹, 4.0 km/s, 11 ps, 2.1%; branch 3 at q = (1/3, 0, −1/5), ×2, 33 cm⁻¹, 4.5 km/s, 8.1 ps, 2.0%; branch 1 at q = (0, 1/15, 0), ×2, 12 cm⁻¹, 2.4 km/s, 39 ps, 1.8%. The modes nearest Γ also stand for the longer waves that the mesh misses, so their shares, and those of the lowest frequencies, depend on the mesh.", "It would be 11% higher without four-phonon scattering, the same with one isotope of each element, and 1% lower by relaxation times, which treat every collision as resisting the flow. Tunnelling between modes gives 22% of it, or 0.27 W/(m K), which is left out of the shares of the heat above. Our own correction for the longest sound waves, which phono3py's mesh samples poorly, gives 11% of the conductivity. In grains of 100 nm, whose walls scatter every phonon, it is 1.03 W/(m K), or 86% as much. Of the heat in those grains, tunnelling aside, half is carried below 48 cm⁻¹ and nine tenths below 113, and the lowest three branches carry 66%. With the bulk crystal's tunnelling, the conductivity within such a grain is 0.89 W/(m K) along a, 1.29 along b and 0.96 along c. Tunnelling isn't calculated again for the mean values without four-phonon scattering, with one isotope of each element and in grains, but is held at 0.27 W/(m K).", "By the fitted force constants, the lowest optical mode at Γ is 63 cm⁻¹, moving the atoms mostly along b, with 50% of its kinetic energy on As (23% on As3 and 14% on As1), 27% on Sr (27% on Sr2) and 23% on Zn (19% on Zn1); and the lowest mode of the waves that double the cell, at q = (0, 0, 1/2), is 39 cm⁻¹, moving the atoms mostly along a, with 42% of its kinetic energy on Zn (25% on Zn1 and 17% on Zn2), 36% on As (20% on As1 and 12% on As2) and 22% on Sr (22% on Sr2). Under 40 cm⁻¹ the fit can be off by tens of cm⁻¹, and can hide a weak instability.", "At 600 K its phonons are strongly damped. Heat then also shifts their frequencies, which is left out, and can change the value by a third or more.", "A separate calculation of its harmonic spectrum, by frozen waves, found no imaginary mode at its own wavevectors.", "The remaining notes are on the crystal's structure and ground state.", "In r²SCAN, a gap as narrow as this crystal's is often half the real one, or less."]}, "run_times": {"this_property": ["Drawing of randomly displaced supercells: 1 s on 4 vCPUs (Intel Xeon).", "r²SCAN single point, 104 runs: from 24 s (42 atoms, 18 k-points) to 2.7 min (70 atoms, 32 k-points) on 16 vCPUs (AMD EPYC), summing to 1.7 h.", "r²SCAN DFPT permittivity and Born charges with their ground state (14 atoms, 120 k-points, further k-points of its own for the field's response): 4.2 min on 16 vCPUs (AMD EPYC).", "phono3py and FourPhonon, phonon Boltzmann transport with three-phonon scattering and randomly sampled four-phonon processes, after a fit of force constants to given forces (14 atoms, 450 three-phonon q-points): 3.4 min on 16 vCPUs (AMD EPYC).", "Together these used 30 vCPU-hours."]}}